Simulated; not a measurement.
{"material": "amorphous Al₂Hf₂O₇ on monolayer MoS₂", "family": "amorphous insulators on monolayer channels", "design": {"channel": "MoS2", "host": "Hf", "guest": "Al", "share": 0.5, "nitrogen": 0}, "what": "one periodic stack of amorphous Al₂Hf₂O₇ and monolayer MoS₂, with two interfaces", "formula": "Al22Hf22Mo12H8O81S24", "method": "A stack is periodic, with one perfect trigonal prismatic sheet of 12 formula units between the two faces of a film of the insulator. The film was melted and quenched alone by the learned potential PET-MAD, with every mass set to 25 u, and four hydrogens on each face, which extra anions balance (two H₂O in an oxide). Restraints kept it within 21 Å, the anions apart, and each hydrogen on an anion near its face. That potential, with D3's dispersion, laid the sheet on the film and set the stack's height. Then r²SCAN+rVV10 relaxed its atoms for up to about eight steps at Γ, and r²SCAN at one other k-point lined up the sheet and the film's middle by the potentials at their atoms. The insulator's edges are medians over 6 cells of the glass alone, which PET-MAD quenched and r²SCAN relaxed. They are from PBE0 with 1/ε∞ of exact exchange, in one snapshot of PET-MAD's zero-point and 300 K vibrations. The sheet is cut from the 2H crystal, as r²SCAN+rVV10 relaxes that. Its edges are the free sheet's in HSE06, each moved as spin–orbit coupling moves r²SCAN's. The code is our DFT code, but for the crystal, the spin–orbit shifts and the glass's ε∞, which are VASP's.", "check_against_measurements": {"summary": "This method failed its check, against 20 barriers for holes by photoemission on MoS₂ and WS₂ of one or more layers. A change of insulator was 1.31 eV off (root mean square), where 0.5 was allowed and predicting no change gives 1.28. The values were 1.0 eV off, and the worst, one each of TiO₂ and ZnO, 2.5 eV. Three changes of channel on silica were 0.95 eV off, against 0.57. Six conduction edges by internal photoemission were from 0.4 eV too low to 1.4 eV too high. These figures are from before hydrogen was tethered to the anions in the melt. The channel's gap, which the barrier for electrons subtracts, is unchecked, as are the density, the permittivity and the bonds.", "properties": {}}, "caveats": ["The barriers rest on the dipoles of the film's faces, which the potential and the assumed amount of hydrogen set, and the standard errors leave that out. The potential feels no long-range field, and nothing keeps a film unpolarised. So a stack's barriers are for the film's middle, between faces whose own can differ by 2 eV. An insulator that is grown on a sheet may meet it quite differently, and its screening of the sheet's gap isn't included.", "A stack has a gap if r²SCAN gives it over 0.3 eV at its one k-point. The others are averaged in, and the mean is unsound if they are the majority.", "By our own rule, a cell is partly crystallised if its cations' strongest Bragg peak is over half a perfect crystal's. Glassy ones have 0.15 to 0.4 of it, and some lie between.", "The hybrid's gaps of these glasses can miss those of real films by about 2 eV either way. Silica's is 9.9 eV against a measured 8.9 (Afanas'ev and Stesmans, 2000).", "The quick quench leaves defects in some films, such as molecules of water, or silicon with under four anions."], "against_photoemission": "This very pair wasn't compared. In the check's Al₀.₅₇Hf₀.₄₃O₁.₇₂ on multilayer MoS₂, the barrier for holes is 0.18 eV below one group's measured value. This design may miss by another amount.", "this_stack": {"electron_barrier_ev": 2.203, "hole_barrier_ev": 2.351, "r2scan_gap_at_one_k_point_ev": 2.118}, "mean_of_all_stacks": {"electron_barrier_ev": 2.344, "hole_barrier_ev": 2.21, "percent_with_a_gap": 100.0}, "partly_crystallised": false, "strongest_bragg_peak_of_the_cations": 0.272, "closest_pair_across_without_hydrogen": {"atoms": "S–O", "angstrom": 3.06}, "hydrogens_on_no_anion": 0, "oxygens_with_two_or_more_hydrogens": 0, "quench_ps": 13.8, "structure_from_learned_potential": {"lattice_angstrom": [[11.0, 0.0, 0.0], [-5.5, 9.526, 0.0], [0.0, 0.0, 24.991]], "sites_fractional": [["Mo", 0.1429, 0.6382, 0.0593], ["S", 0.81, 0.3044, 0.9971], ["S", 0.8097, 0.305, 0.1218], ["Mo", 0.3116, 0.9711, 0.0584], ["S", 0.9764, 0.6367, 0.9966], ["S", 0.9762, 0.6379, 0.1213], ["Mo", 0.1429, 0.1374, 0.0592], ["S", 0.8096, 0.8045, 0.9967], ["S", 0.8115, 0.8049, 0.1214], ["Mo", 0.3103, 0.4712, 0.0599], ["S", 0.9764, 0.1375, 0.9969], ["S", 0.9763, 0.137, 0.1216], ["Mo", 0.4769, 0.8048, 0.0597], ["S", 0.1436, 0.4709, 0.9976], ["S", 0.1421, 0.4711, 0.1216], ["Mo", 0.4764, 0.3039, 0.0596], ["S", 0.1436, 0.9711, 0.9965], ["S", 0.1432, 0.9678, 0.1193], ["Mo", 0.6444, 0.6388, 0.0594], ["S", 0.3097, 0.3046, 0.9977], ["S", 0.3099, 0.3043, 0.1221], ["Mo", 0.8109, 0.9706, 0.0593], ["S", 0.4766, 0.6385, 0.9977], ["S", 0.4778, 0.6385, 0.1217], ["Mo", 0.6438, 0.1389, 0.0594], ["S", 0.3109, 0.8042, 0.9968], ["S", 0.3098, 0.8053, 0.1215], ["Mo", 0.8108, 0.4708, 0.0594], ["S", 0.478, 0.1391, 0.997], ["S", 0.4761, 0.1372, 0.1214], ["Mo", 0.9753, 0.8025, 0.0584], ["S", 0.644, 0.4711, 0.9978], ["S", 0.6439, 0.4716, 0.1216], ["Mo", 0.9753, 0.3035, 0.0595], ["S", 0.6439, 0.9717, 0.9976], ["S", 0.6449, 0.9724, 0.1214], ["Al", 0.4559, 0.9984, 0.2766], ["Hf", 0.4974, 0.5878, 0.831], ["O", 0.2731, 0.8812, 0.2838], ["Hf", 0.314, 0.7165, 0.7573], ["O", 0.4641, 0.9203, 0.789], ["Al", 0.5486, 0.8077, 0.5671], ["O", 0.8571, 0.6981, 0.7812], ["O", 0.5344, 0.5547, 0.3888], ["O", 0.7387, 0.1139, 0.7683], ["O", 0.7308, 0.1363, 0.4124], ["Hf", 0.2579, 0.5567, 0.5976], ["O", 0.2833, 0.228, 0.4413], ["O", 0.6403, 0.9845, 0.676], ["Al", 0.1277, 0.8996, 0.2648], ["Hf", 0.9049, 0.5649, 0.2927], ["O", 0.1687, 0.8651, 0.6028], ["O", 0.8916, 0.4301, 0.6139], ["O", 0.4939, 0.1251, 0.4656], ["O", 0.622, 0.7478, 0.7329], ["O", 0.284, 0.4816, 0.4377], ["O", 0.1811, 0.6286, 0.5382], ["O", 0.5223, 0.1708, 0.2594], ["O", 0.1276, 0.6773, 0.7715], ["O", 0.7168, 0.4884, 0.4533], ["O", 0.2773, 0.8738, 0.5039], ["O", 0.2395, 0.9472, 0.3974], ["O", 0.4239, 0.1814, 0.722], ["O", 0.4897, 0.9918, 0.3445], ["Hf", 0.692, 0.297, 0.4242], ["O", 0.6872, 0.888, 0.3947], ["O", 0.4966, 0.2587, 0.3845], ["O", 0.9485, 0.6961, 0.3645], ["Hf", 0.4379, 0.2478, 0.6365], ["O", 0.5101, 0.4732, 0.7675], ["Al", 0.2104, 0.3754, 0.6965], ["O", 0.7559, 0.3236, 0.5112], ["Hf", 0.7477, 0.8802, 0.6697], ["Hf", 0.7761, 0.5371, 0.6333], ["O", 0.0181, 0.9035, 0.5412], ["Hf", 0.0792, 0.0429, 0.704], ["O", 0.5209, 0.8995, 0.242], ["O", 0.1672, 0.6484, 0.6557], ["Al", 0.8897, 0.595, 0.424], ["O", 0.1087, 0.5821, 0.3301], ["O", 0.861, 0.6066, 0.557], ["O", 0.7211, 0.7333, 0.4796], ["O", 0.6665, 0.2854, 0.7642], ["O", 0.2252, 0.104, 0.6453], ["O", 0.7237, 0.8958, 0.5868], ["Al", 0.8379, 0.3032, 0.7769], ["Hf", 0.5668, 0.7108, 0.4376], ["O", 0.1914, 0.6612, 0.427], ["O", 0.959, 0.4585, 0.2457], ["Al", 0.3592, 0.1183, 0.423], ["O", 0.0361, 0.2693, 0.4333], ["O", 0.1484, 0.2261, 0.7346], ["O", 0.4614, 0.7233, 0.5083], ["Hf", 0.1822, 0.3097, 0.4979], ["O", 0.6745, 0.7579, 0.8381], ["O", 0.9184, 0.4487, 0.4219], ["O", 0.6077, 0.6962, 0.2556], ["O", 0.8768, 0.9429, 0.739], ["Al", 0.7716, 0.7909, 0.7801], ["O", 0.4409, 0.8355, 0.4274], ["Al", 0.9033, 0.8589, 0.4835], ["O", 0.9494, 0.0196, 0.6425], ["Hf", 0.5564, 0.3228, 0.3059], ["Al", 0.5543, 0.3461, 0.7472], ["Hf", 0.1369, 0.4655, 0.2641], ["O", 0.3612, 0.6488, 0.8229], ["O", 0.9725, 0.9443, 0.42], ["O", 0.0091, 0.2964, 0.5363], ["O", 0.1035, 0.2817, 0.2377], ["Hf", 0.2909, 0.7892, 0.3602], ["O", 0.3585, 0.3847, 0.6573], ["Hf", 0.3541, 0.3866, 0.3844], ["Hf", 0.8894, 0.0748, 0.4091], ["O", 0.3272, 0.5539, 0.7184], ["O", 0.3056, 0.4516, 0.5473], ["O", 0.9651, 0.3751, 0.728], ["O", 0.6935, 0.5101, 0.2688], ["O", 0.7415, 0.3835, 0.3454], ["O", 0.3517, 0.2939, 0.3116], ["O", 0.6034, 0.4275, 0.6824], ["Hf", 0.5165, 0.5667, 0.689], ["O", 0.3627, 0.8898, 0.7008], ["O", 0.7155, 0.6833, 0.649], ["O", 0.4041, 0.7163, 0.3294], ["O", 0.9586, 0.1223, 0.3361], ["O", 0.3677, 0.1216, 0.5649], ["Al", 0.4606, 0.7162, 0.2639], ["Al", 0.4262, 0.0278, 0.5262], ["O", 0.3091, 0.6012, 0.2302], ["Hf", 0.0724, 0.7426, 0.5385], ["Al", 0.586, 0.9727, 0.3945], ["O", 0.989, 0.7363, 0.2515], ["O", 0.9805, 0.7378, 0.4669], ["O", 0.1891, 0.3885, 0.3379], ["Al", 0.1781, 0.0316, 0.5791], ["O", 0.9157, 0.5821, 0.6919], ["O", 0.8693, 0.0115, 0.4924], ["O", 0.7957, 0.159, 0.5898], ["Al", 0.7165, 0.4602, 0.5236], ["Al", 0.2027, 0.8238, 0.6668], ["O", 0.0884, 0.9741, 0.3197], ["O", 0.8917, 0.3609, 0.841], ["O", 0.4598, 0.4648, 0.8917], ["Al", 0.873, 0.323, 0.5588], ["Hf", 0.1314, 0.1782, 0.2939], ["O", 0.4627, 0.6856, 0.621], ["Al", 0.0578, 0.8823, 0.38], ["Al", 0.9907, 0.6996, 0.7472], ["Al", 0.3122, 0.7379, 0.4822], ["O", 0.6055, 0.4051, 0.5807], ["Hf", 0.1029, 0.4628, 0.3985], ["Al", 0.0069, 0.4795, 0.6719], ["O", 0.1174, 0.4, 0.6438], ["O", 0.0942, 0.8624, 0.7104], ["O", 0.1357, 0.1579, 0.5518], ["Al", 0.6311, 0.0665, 0.6168], ["Hf", 0.5434, 0.0732, 0.7277], ["O", 0.5673, 0.1632, 0.6479], ["O", 0.517, 0.9588, 0.5654], ["O", 0.1703, 0.0614, 0.2321], ["Hf", 0.9217, 0.082, 0.5655], ["H", 0.5681, 0.9293, 0.2075], ["H", 0.1874, 0.0878, 0.195], ["H", 0.6654, 0.5798, 0.2577], ["H", 0.6947, 0.7758, 0.267], ["H", 0.522, 0.9232, 0.8184], ["H", 0.9838, 0.4408, 0.8449], ["H", 0.7879, 0.064, 0.7602], ["H", 0.522, 0.4575, 0.9168]]}, "structure_after_r2scan": {"lattice_angstrom": [[11.0, 0.0, 0.0], [-5.5, 9.526, 0.0], [0.0, 0.0, 24.991]], "sites_fractional": [["Mo", 0.1235, 0.6024, 0.06], ["S", 0.791, 0.2688, 0.9974], ["S", 0.7906, 0.2692, 0.123], ["Mo", 0.2908, 0.9351, 0.0592], ["S", 0.9568, 0.6009, 0.997], ["S", 0.9566, 0.602, 0.1224], ["Mo", 0.1235, 0.1019, 0.06], ["S", 0.7895, 0.7683, 0.997], ["S", 0.791, 0.7684, 0.1225], ["Mo", 0.2903, 0.4361, 0.0606], ["S", 0.9575, 0.1024, 0.9975], ["S", 0.9572, 0.1016, 0.1227], ["Mo", 0.4564, 0.7686, 0.0606], ["S", 0.1238, 0.4353, 0.9978], ["S", 0.1229, 0.4363, 0.1227], ["Mo", 0.4568, 0.2685, 0.0601], ["S", 0.1233, 0.9353, 0.997], ["S", 0.1226, 0.932, 0.1211], ["Mo", 0.6235, 0.6027, 0.0601], ["S", 0.29, 0.2693, 0.9979], ["S", 0.2908, 0.2691, 0.1226], ["Mo", 0.7915, 0.9353, 0.0599], ["S", 0.4563, 0.6033, 0.9982], ["S", 0.4578, 0.6025, 0.1229], ["Mo", 0.6243, 0.1033, 0.06], ["S", 0.2907, 0.7681, 0.9973], ["S", 0.2896, 0.7695, 0.1226], ["Mo", 0.7909, 0.4351, 0.06], ["S", 0.4579, 0.103, 0.9973], ["S", 0.4563, 0.1013, 0.1224], ["Mo", 0.9558, 0.7671, 0.0592], ["S", 0.6237, 0.4354, 0.9979], ["S", 0.6239, 0.4355, 0.1226], ["Mo", 0.9569, 0.2686, 0.0603], ["S", 0.6238, 0.9355, 0.9979], ["S", 0.6252, 0.9364, 0.122], ["Al", 0.4603, 0.0092, 0.2765], ["Hf", 0.5006, 0.5929, 0.8311], ["O", 0.2775, 0.8911, 0.2839], ["Hf", 0.3218, 0.7269, 0.7572], ["O", 0.4702, 0.93, 0.7891], ["Al", 0.5555, 0.8182, 0.5666], ["O", 0.8641, 0.7097, 0.7812], ["O", 0.5407, 0.5643, 0.3886], ["O", 0.7441, 0.124, 0.7685], ["O", 0.7362, 0.1469, 0.412], ["Hf", 0.2643, 0.5667, 0.5976], ["O", 0.2888, 0.2381, 0.4407], ["O", 0.6466, 0.9945, 0.6757], ["Al", 0.1326, 0.909, 0.2633], ["Hf", 0.9104, 0.5742, 0.2922], ["O", 0.1721, 0.8743, 0.6032], ["O", 0.8979, 0.4408, 0.6139], ["O", 0.4996, 0.1351, 0.4654], ["O", 0.6277, 0.7585, 0.7326], ["O", 0.2899, 0.4923, 0.4374], ["O", 0.1866, 0.638, 0.538], ["O", 0.5259, 0.1814, 0.2592], ["O", 0.1361, 0.689, 0.771], ["O", 0.7223, 0.4989, 0.4532], ["O", 0.2826, 0.8836, 0.5038], ["O", 0.2449, 0.9587, 0.3965], ["O", 0.4292, 0.1902, 0.7215], ["O", 0.4945, 0.0009, 0.3442], ["Hf", 0.6977, 0.3075, 0.4238], ["O", 0.6923, 0.8985, 0.3945], ["O", 0.503, 0.2687, 0.3844], ["O", 0.9557, 0.7067, 0.3644], ["Hf", 0.4433, 0.2566, 0.636], ["O", 0.5164, 0.4834, 0.7671], ["Al", 0.2184, 0.3854, 0.696], ["O", 0.7629, 0.3355, 0.5112], ["Hf", 0.7547, 0.8908, 0.6696], ["Hf", 0.7822, 0.5475, 0.6335], ["O", 0.0236, 0.9137, 0.5411], ["Hf", 0.0855, 0.0533, 0.7045], ["O", 0.5231, 0.9075, 0.2426], ["O", 0.1734, 0.6584, 0.6552], ["Al", 0.8954, 0.6058, 0.424], ["O", 0.1112, 0.5897, 0.3296], ["O", 0.8661, 0.6165, 0.5571], ["O", 0.7262, 0.7451, 0.4789], ["O", 0.6699, 0.2942, 0.7652], ["O", 0.2299, 0.1147, 0.6451], ["O", 0.7305, 0.9068, 0.5867], ["Al", 0.8413, 0.3134, 0.7774], ["Hf", 0.5714, 0.7212, 0.4369], ["O", 0.1971, 0.6708, 0.4268], ["O", 0.9601, 0.463, 0.246], ["Al", 0.3651, 0.129, 0.4228], ["O", 0.0412, 0.2802, 0.4333], ["O", 0.1562, 0.2371, 0.7344], ["O", 0.467, 0.7341, 0.5079], ["Hf", 0.1876, 0.32, 0.4978], ["O", 0.6772, 0.763, 0.8381], ["O", 0.9236, 0.4594, 0.4217], ["O", 0.6086, 0.704, 0.2534], ["O", 0.8825, 0.9528, 0.7393], ["Al", 0.7761, 0.8001, 0.7803], ["O", 0.4461, 0.8466, 0.4269], ["Al", 0.9091, 0.87, 0.4833], ["O", 0.9564, 0.0301, 0.6425], ["Hf", 0.5615, 0.3335, 0.3055], ["Al", 0.5584, 0.3544, 0.7471], ["Hf", 0.139, 0.4715, 0.264], ["O", 0.3662, 0.6556, 0.8223], ["O", 0.9779, 0.9546, 0.4195], ["O", 0.0165, 0.3081, 0.5366], ["O", 0.1063, 0.2877, 0.2378], ["Hf", 0.2959, 0.7996, 0.3601], ["O", 0.3654, 0.3955, 0.6567], ["Hf", 0.3596, 0.3981, 0.3843], ["Hf", 0.8946, 0.0854, 0.4093], ["O", 0.3343, 0.5645, 0.7174], ["O", 0.3123, 0.4626, 0.5469], ["O", 0.9659, 0.3857, 0.7278], ["O", 0.6984, 0.5209, 0.2688], ["O", 0.7467, 0.3933, 0.3449], ["O", 0.3568, 0.3031, 0.3118], ["O", 0.6099, 0.4366, 0.6823], ["Hf", 0.5241, 0.5769, 0.6885], ["O", 0.3696, 0.8995, 0.7004], ["O", 0.7219, 0.6936, 0.6487], ["O", 0.4067, 0.7234, 0.3294], ["O", 0.9655, 0.1324, 0.3368], ["O", 0.3726, 0.1302, 0.5647], ["Al", 0.4619, 0.7241, 0.2635], ["Al", 0.4319, 0.0374, 0.5259], ["O", 0.3104, 0.6075, 0.2301], ["Hf", 0.0776, 0.752, 0.5386], ["Al", 0.5918, 0.9834, 0.3941], ["O", 0.9942, 0.7448, 0.2505], ["O", 0.9859, 0.7481, 0.467], ["O", 0.1932, 0.3972, 0.3376], ["Al", 0.1832, 0.0412, 0.5792], ["O", 0.9239, 0.596, 0.6914], ["O", 0.8771, 0.0232, 0.4924], ["O", 0.8019, 0.1698, 0.5895], ["Al", 0.7212, 0.4707, 0.5236], ["Al", 0.2085, 0.8335, 0.667], ["O", 0.0913, 0.9816, 0.3184], ["O", 0.8948, 0.3695, 0.8416], ["O", 0.4585, 0.4628, 0.8898], ["Al", 0.8795, 0.3339, 0.5588], ["Hf", 0.1376, 0.1871, 0.2939], ["O", 0.4695, 0.6961, 0.6203], ["Al", 0.0629, 0.8931, 0.3792], ["Al", 0.9978, 0.7104, 0.7476], ["Al", 0.3172, 0.7475, 0.482], ["O", 0.6101, 0.4146, 0.5805], ["Hf", 0.1074, 0.4728, 0.3981], ["Al", 0.0129, 0.4899, 0.6717], ["O", 0.1236, 0.41, 0.644], ["O", 0.1016, 0.8734, 0.7108], ["O", 0.1429, 0.1687, 0.5515], ["Al", 0.6375, 0.0766, 0.6168], ["Hf", 0.55, 0.0829, 0.7276], ["O", 0.5738, 0.1735, 0.6476], ["O", 0.5236, 0.9693, 0.5651], ["O", 0.1784, 0.072, 0.2313], ["Hf", 0.9285, 0.093, 0.5658], ["H", 0.5729, 0.9365, 0.2086], ["H", 0.2093, 0.111, 0.1961], ["H", 0.6694, 0.5892, 0.2568], ["H", 0.6969, 0.7843, 0.2631], ["H", 0.5277, 0.9348, 0.8191], ["H", 0.9893, 0.4438, 0.8471], ["H", 0.7939, 0.0743, 0.7611], ["H", 0.5123, 0.4453, 0.9158]]}, "definitions": "The barrier for holes is the channel's valence edge less the insulator's, and that for electrons is the insulator's conduction edge less the channel's. By our own rule, the glass's valence edge passes over one filled level for every 20 anions, which in oxides usually puts it 0.2 to 0.7 eV under the highest, and with nitrogen can put it further. Its conduction edge passes over up to as many empty levels that are spread over fewer than ten atoms.", "run_times": ["r²SCAN and HSE06 on the channel in our DFT code, 2 runs (3 to 12 atoms): 8 to 30 s each on 16 vCPUs (AMD EPYC, Intel Xeon).", "melt, quench and vibrations of the glass with PET-MAD, 6 runs (110 atoms): 1,183 to 3,055 s each on 4 vCPUs (AMD EPYC, Intel Xeon).", "r²SCAN relaxation of the glass in our DFT code, 6 runs (110 atoms): 103 to 421 s each on 16 vCPUs (AMD EPYC, Intel Xeon).", "levels of the glass in our DFT code, once with HSE06 and twice with dielectric-dependent PBE0, 6 runs (110 atoms): 289 to 497 s each on 16 vCPUs (AMD EPYC).", "melt and quench of the film with PET-MAD, 16 runs (133 atoms): 1,150 to 2,644 s each on 4 vCPUs (AMD EPYC, Intel Xeon).", "relaxation of the sheet on the film with PET-MAD and D3, 16 runs (169 atoms): 269 to 745 s each on 4 vCPUs (AMD EPYC, Intel Xeon).", "r²SCAN+rVV10 relaxation of the stack in our DFT code, 16 runs (169 atoms): 70 to 185 s each on 16 vCPUs (AMD EPYC, Intel Xeon)."]}